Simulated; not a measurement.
{"formula": "Ca2YIn3", "space_group": "P4/mmm", "property": "orbital make-up of the electronic states", "method": {"name": "r²SCAN, with Löwdin's projections of the states", "program": "our DFT code", "known_error": "In our tests on 61 crystals, our DFT code and VASP agreed within 0.05 eV on a centre and 1 point on a share nine times in ten, but another choice of orbitals often changes a share by 10 to 60% of itself, and typically moves a centre by 0.1 eV, or by 0.3 for an early metal's d and 0.7 for a metal's p."}, "notes": ["Our DFT code projects the states on free atoms' orbitals, made orthogonal by Löwdin's method, and our own script averages over energy, so counts and shares are approximate.", "A shell's centre is the mean energy of the middle 80% of its filled states, over all its element's atoms, and its marks are the means around their 10% and 90% points. Its count includes its share of the bonds, so a formally empty shell has one too.", "Energies are from the Fermi level, and states are counted down to −17 eV. A shell may have gaps between its marks, so its centre is a mean and needn't be a level. Weight in a distant band can pull a mark far out, and the centre too.", "Densities of states are of both spins, and are converged to about 5%, except beside narrow peaks and in dips. Those at the Fermi level are averaged over about 0.1 eV, so beside a steep edge they take in its tail.", "The rest of the states lies in shells that aren't named, such as most elements' outer s, or in no orbital, as between the atoms. Most metals' empty p shells aren't projected on, so their neighbours' counts and shares take in part of that weight.", "The empty d shell of Ca is projected on for the shares, and not for the counts.", "The d shells of Ca and Y are wide enough to take in part of the neighbours' states, so their weight in the filled states and at the Fermi level can be too high.", "These states are calculated without spin–orbit coupling, which would split In 5p."], "values": {"filled_shells": {"Y 4d": {"electrons_per_atom": 2.1, "centre_eV": -1.98, "lower_mark_eV": -5.5, "upper_mark_eV": -0.2}, "In 5s": {"electrons_per_atom": 1.4, "centre_eV": -5.48, "lower_mark_eV": -6.9, "upper_mark_eV": -2.6}, "In 5p": {"electrons_per_atom": 2.6, "centre_eV": -1.78, "lower_mark_eV": -4.7, "upper_mark_eV": -0.5}}, "states_at_the_fermi_level_per_eV_per_atom": 0.39, "mean_states_per_eV_per_atom_in_ranges_from_the_fermi_level": {"−1.5 to 0 eV": 0.55, "−0.3 to 0 eV": 0.48, "0 to 0.3 eV": 0.36, "0 to 1.5 eV": 0.63}, "shares_at_the_fermi_level_percent": {"In 5p": 42, "Y 4d": 29, "Ca 3d": 21, "In 5s": 5, "the rest": 4}, "states_at_the_fermi_level_per_eV_per_atom_of_its_element": {"Ca 3d": 0.24, "Y 4d": 0.7, "In 5s": 0.037, "In 5p": 0.33}}, "structure": {"cell": {"a": 3.806, "c": 11.444}, "sites": [["Ca", "2g", 0, 0, 0.3315], ["Y", "1a", 0, 0, 0], ["In", "1d", 0.5, 0.5, 0.5], ["In", "2h", 0.5, 0.5, 0.1596]], "relaxed_in": "r²SCAN", "starting_structure": "a calculated one from the Alexandria database"}, "ground_state": {"method": "r²SCAN", "program": "our DFT code", "energy_above_hull_meV_per_atom": 7, "magnetic_order": "none"}, "notes_on_the_results": {"notes": ["Within 1.5 eV of the Fermi level the density of states, per eV and atom and averaged over about 0.1 eV, is highest (1.06) at the upper end of that range. Within 1.5 eV of the Fermi level it is lowest (0.35) at +0.20 eV."]}, "run_times": {"this_property": ["Our DFT code, r²SCAN single point with density of states, 2 runs (6 atoms, 243 k-points, 1,734-point k-mesh for the density of states): 31 s each on 4 vCPUs (AMD EPYC).", "Of these, the runs added for the analysis of the shells (methods run: r²SCAN) used 2.1 vCPU-minutes.", "Of these, the runs added for the analysis of the Fermi level (methods run: r²SCAN) used 2.1 vCPU-minutes.", "A calculation may also rest on runs that weren't added for it."]}}